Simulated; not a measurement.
{"formula": "YRh2", "space_group": "Fd-3m", "property": "relaxed structure and ground state", "method": {"name": "RPBE", "program": "dft", "in_general": "The crystal is relaxed with density functional theory in a plane-wave PAW code, using RPBE, a GGA functional, with spin. DFT starts from a learned potential's guess (PET-MAD or PET-OMat) where that lies near the starting structure, and from the starting structure too where the guess goes far. A few collinear magnetic orders are tried wherever a moment survives, and the relaxation keeps the starting symmetry unless such an order lowers it. All this is at 0 K, for perfectly ordered crystals, without zero-point energy, spin–orbit coupling, a Hubbard U or long-range dispersion forces."}, "structure": {"origin_choice": 2, "cell": {"a": 7.603}, "sites": [["Y", "8a", 0.125, 0.125, 0.125], ["Rh", "16d", 0.5, 0.5, 0.5]], "relaxed_in": "RPBE", "starting_structure": "a measured one from the Crystallography Open Database", "before_relaxation": {"space_group": "Fd-3m", "origin_choice": 2, "cell": {"a": 7.488}, "sites": [["Y", "8a", 0.125, 0.125, 0.125], ["Rh", "16d", 0.5, 0.5, 0.5]]}}, "values": {"volume_Å3_per_atom": 18.31, "density_g_per_cm3": 8.91, "formation_energy_eV_per_atom": -0.726, "band_gap_eV": 0.0, "magnetic_order": "none"}, "measured": ["Measured at an unlisted temperature: a = 7.488 Å (Transactions of the American Society for Metals 53, 479, 1961; COD 1537870). The relaxed volume is 4.7% larger."], "notes_on_the_results": {"notes": ["Relaxed YRh₂: space group Fd-3m, 6 atoms in the primitive cell, 18.31 Å³ per atom, 8.91 g/cm³", "Neighbours: Y has 12 Rh at 3.15 Å and 4 Y at 3.29 Å. Rh has 6 Rh at 2.69 Å and 6 Y at 3.15 Å [icosahedron].", "Formation energy: −0.726 eV per atom, from hcp Y (space group P6_3/mmc) and fcc Rh (space group Fm-3m).", "Magnetism: no moments. No lower state came from starting with parallel spins.", "Band gap (RPBE): none, so it is a metal. The density of states at the Fermi level, averaged over about 0.1 eV, is 0.53 per eV per atom."]}, "run_times": {"this_calculation": ["RPBE single point, 5 runs (6 atoms): from 10 s (7×7×7 k-mesh, light settings) to 19 s (5×5×5 k-mesh, spin-polarised) on 4 vCPUs (Intel Xeon), summing to 70 s.", "RPBE relaxation (6 atoms, 7×7×7 k-mesh, 5 steps): 16 s on 4 vCPUs (Intel Xeon).", "RPBE single point with band energies (6 atoms, 432 k-points, bands at 72 k-points): 13 s on 4 vCPUs (Intel Xeon).", "Together these used 6.6 vCPU-minutes."]}}